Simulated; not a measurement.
{"material": "amorphous As₃₄In₉Se₅₇", "nominal_atomic_percent": {"As": 34.0, "In": 9.0, "Se": 57.0}, "how_its_cells_were_made": "A learned potential (a NEP) cooled 6 melts of about 100 atoms (starting temperature 1200 K) at 0.7 K/ps, under 0.3 GPa, and another, PET-MAD, annealed them. VASP, in r²SCAN+rVV10 without spin, then relaxed each glass's atoms and volume at 0 K. The melts were cooled under a load, which was chosen to bring six trial glasses near their measured densities. So fast a quench leaves more disorder than a real glass has, and the composition may really crystallise or unmix.", "cell": "Number 6 of 6. One cell's values scatter about the glass's.", "atoms_in_the_cell": {"As": 35, "In": 9, "Se": 58}, "structure": {"method": "A learned potential's quench, last relaxed in r²SCAN+rVV10 by our DFT code.", "cubic_cell_side_angstrom": 14.305, "positions_angstrom": {"As": [[10.1, 11.16, 0.78], [1.09, 3.7, 6.95], [13.72, 6.16, 5.6], [13.51, 0.14, 9.39], [8.69, 9.46, 6.32], [3.66, 10.55, 1.52], [12.49, 0.0, 0.24], [9.2, 11.86, 3.83], [10.01, 8.32, 12.6], [4.19, 7.35, 2.74], [0.25, 4.83, 1.37], [12.61, 0.93, 7.18], [0.25, 12.14, 2.2], [14.15, 10.8, 10.95], [6.98, 3.9, 12.87], [0.38, 2.64, 4.77], [6.54, 6.47, 5.68], [0.45, 11.05, 8.54], [9.4, 3.96, 10.16], [2.97, 12.68, 14.0], [9.14, 7.09, 9.07], [12.03, 3.82, 3.27], [11.22, 13.84, 11.79], [3.25, 11.11, 6.38], [6.58, 10.99, 8.75], [7.95, 6.4, 3.62], [11.61, 12.45, 4.38], [9.0, 3.57, 5.37], [6.26, 8.86, 6.19], [3.76, 1.16, 12.12], [2.11, 1.48, 7.6], [5.41, 2.7, 5.69], [2.98, 6.97, 9.93], [0.82, 8.6, 8.1], [11.89, 6.55, 0.99]], "In": [[1.44, 1.51, 1.08], [5.94, 1.05, 0.75], [9.87, 12.84, 7.64], [2.08, 4.66, 12.57], [0.41, 9.44, 4.4], [4.71, 3.92, 9.88], [8.14, 11.7, 11.89], [13.95, 7.61, 11.82], [6.79, 9.06, 0.2]], "Se": [[4.64, 9.58, 3.54], [2.69, 8.74, 6.6], [9.25, 9.4, 4.01], [10.75, 10.74, 12.76], [12.32, 1.55, 10.95], [8.04, 2.3, 14.24], [9.64, 7.28, 6.74], [9.75, 7.88, 0.63], [1.47, 9.38, 12.09], [3.83, 5.61, 8.14], [6.66, 0.29, 3.09], [0.09, 3.19, 13.86], [12.37, 5.96, 13.05], [7.7, 11.52, 0.45], [6.17, 8.57, 8.61], [0.85, 5.73, 10.39], [13.72, 12.23, 14.25], [8.93, 14.21, 11.48], [10.69, 4.49, 1.37], [9.11, 4.96, 12.35], [4.53, 1.69, 7.78], [13.24, 3.2, 7.9], [1.3, 9.92, 1.64], [2.72, 11.77, 8.64], [13.44, 0.69, 2.34], [1.25, 11.73, 5.22], [4.69, 0.86, 4.23], [12.53, 9.14, 10.22], [11.96, 12.63, 9.78], [10.32, 1.13, 7.8], [4.33, 6.01, 11.72], [1.72, 14.28, 12.62], [11.91, 11.6, 6.56], [10.3, 13.58, 1.0], [11.57, 5.87, 4.51], [4.4, 6.03, 4.68], [1.84, 6.24, 0.35], [2.71, 13.67, 1.88], [0.78, 6.94, 3.78], [8.02, 12.57, 5.72], [7.57, 1.86, 6.34], [5.72, 11.65, 10.86], [7.68, 8.67, 12.08], [5.23, 13.27, 13.56], [7.54, 4.02, 3.49], [10.58, 2.14, 4.19], [4.22, 8.99, 14.12], [11.05, 5.6, 9.44], [3.89, 2.55, 14.16], [1.83, 3.56, 2.93], [1.77, 0.77, 5.32], [2.43, 2.71, 10.75], [13.19, 8.39, 6.52], [7.68, 5.14, 8.92], [6.58, 2.48, 10.91], [12.56, 10.62, 3.08], [6.42, 6.81, 1.75], [8.94, 10.93, 9.34]]}}, "density": {"method": "The volume that VASP's r²SCAN+rVV10 gave after the learned potential's quench.", "known_error": "It was about 4% under the measured density in 32 chalcogenide glasses and films.", "g_per_cm3": 4.67}, "thermal_conductivity": {"method": "Calculated by the harmonic theory of Allen and Feldman, in r²SCAN+rVV10 without spin, by our plane-wave PAW DFT code. That relaxed the cell's atoms again at its volume, to 0.003 eV/Å, and found its force constants by perturbation theory, at 300 eV and Γ. They were interpolated to 4×4×4 wavevectors, with the long-ranged forces of the Born charges. A mode's diffusivity sums its couplings to the others by the heat flux, and we gave that sum's delta function a Gaussian's standard deviation of 0.39 meV, which is four spacings of the lower half of the modes. The modes have Bose–Einstein statistics, and the structure is frozen at every temperature. Anharmonicity, the long free paths of sound waves, any electrons' heat and a film's interfaces are left out.", "known_error": "It usually reads low, and it failed its check on changes. For about 35 chalcogenide glasses and films at room temperature, it gave a median of about 0.75 of the measured value, and 0.6 to 1.15 for eight in ten. Most bulk selenides read about 0.7, as did Ge₂Sb₂Te₅, the best-measured film, while one laboratory's films and two Te-rich glasses mostly read high. It followed the changes among bulk Ge–Ga–Se glasses, but among like tellurides it did worse than assuming none. Other temperatures are unchecked, and many such glasses soften or crystallise below 600 K.", "at_300_k_w_per_m_k": 0.15, "along_x_y_and_z_at_300_k_w_per_m_k": [0.147, 0.137, 0.166], "by_temperature_w_per_m_k": {"100 K": 0.134, "150 K": 0.143, "200 K": 0.147, "250 K": 0.149, "300 K": 0.15, "400 K": 0.151, "500 K": 0.152, "600 K": 0.152}}, "dielectric_response": {"method": "Perturbation theory in r²SCAN+rVV10 by our DFT code, on one shifted k-point, with the ions' part from the harmonic modes at Γ. One soft mode can dominate that part in a cell.", "known_error": "These weren't checked against measurements, and defect levels in a quenched cell's gap can inflate them. In 99 chalcogenide cells the electronic constant was a median 6% above that of a method in VASP, and the static one 9%.", "electronic_dielectric_constant": 8.48, "static_dielectric_constant": 14.9, "mean_born_charges_e": {"As": 1.56, "In": 3.06, "Se": -1.42}}, "run_times": ["r²SCAN+rVV10 relaxation, perturbation theory with a field and Allen–Feldman sums in our DFT code (102 atoms): 1,116 s on 16 vCPUs (AMD EPYC)."]}